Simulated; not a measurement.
{"formula": "CaGaN", "space_group": "P4/nmm", "property": "dilute substitutional solute", "of": {"solute": "Sb"}, "method": {"name": "r²SCAN supercell, relaxed in a fixed cell and corrected for its strain", "program": "dft", "known_error": "In pure non-magnetic metals, plain r²SCAN missed 22 measured heats of solution by 0.13 eV on average and up to 0.5, 32 changes of volume by 0.6 Å³ and up to 3.8, with transition metals' the worst, and 18 bindings with a vacancy by 0.07 eV and up to 0.2, and all three heats at saturation were 0.3 to 0.7 eV too high; no compound was checked."}, "notes": ["One atom of Sb took the place of one of Ga or Ca or N in a supercell of 48 atoms that repeats every 10.1 Å, and the atoms were relaxed in the fixed cell. Each of three unlike sites was calculated."], "caution": "Some of these results are doubtful; see the notes after them.", "structure": {"origin_choice": 2, "cell": {"a": 3.562, "c": 7.503}, "sites": [["Ca", "2c", 0.25, 0.25, 0.1488], ["Ga", "2c", 0.25, 0.25, 0.5822], ["N", "2c", 0.25, 0.25, 0.8276]], "relaxed_in": "r²SCAN", "starting_structure": "a measured one from the Crystallography Open Database"}, "values": {"replaces": "Ga", "heat_of_solution_from_its_element_eV": 0.03, "chemical_potential_of_the_replaced_atom_for_that_heat_from_its_element_eV": -0.5, "heat_of_solution_at_saturation_eV": 1.89, "change_of_volume_Å3_per_solute_atom": 5.4}, "ground_state": {"method": "r²SCAN", "program": "dft", "energy_above_hull_meV_per_atom": 0, "magnetic_order": "none"}, "notes_on_the_results": {"notes": ["Its heat of solution on Ga is 0.03 eV, counted from rhombohedral Sb (space group R-3m). That is for the growth of the host that favours the solute most, with a chemical potential, counted from the element at 0 K, of −0.50 eV for Ga, in equilibrium with solid Ca₃GaN₃ from the Materials Project. The heat would be 2.34 eV on Ca and 2.66 eV on N, in the growth that favours each. So those differences needn't be site preferences. The Sb prefers the site of Ga to that of N by 2.60 eV where the host is grown poorest in Ga or N, and the site of Ga to that of Ca by 2.07 eV where it is poorest in Ca. At saturation the heat on Ga is 1.89 eV, with chemical potentials, counted from the elements at 0 K, of −1.62 eV for Sb and −0.26 eV for Ga, in equilibrium with solid GaN from the Materials Project and solid Ca₃SbN from the Materials Project. The higher the heat at saturation, the less dissolves.", "With the Sb on Ga, relaxing moves the nearest atom, N, by 0.05 Å outwards. The Sb ends 0.10 Å off the site, and as nearest neighbours has 1 N at 1.99 Å. By the cell's stress and the host's bulk modulus, each atom of Sb would swell the crystal by 5.4 Å³, or 34% of a mean atom's volume. This state has no moments, and no run started with one on the solute.", "On Ca the Sb would change the volume by −2.5 Å³, and has 5 N at 2.20 to 2.79 Å. On N it would change the volume by +34.2 Å³, and has 1 Ga at 2.37 Å and 5 Ca at 2.78 Å.", "No site between the atoms was calculated. Each cell was relaxed again after the Sb had been pushed 0.3 Å off its place, so that no symmetry could hold it. That lowered the cell's energy by 0.04 eV for the lone Sb on Ca, and the results above are for that form. A lower form may still have been missed. Zero-point motion and the entropy of vibrations are left out."]}, "run_times": {"this_property": ["Choice of a supercell: 4 s on 16 vCPUs (AMD EPYC).", "r²SCAN single point, 3 runs (6 atoms, 1,600 k-points): 12 to 13 s each on 4 vCPUs (AMD EPYC), summing to 37 s.", "r²SCAN single point, 4 runs (48 atoms, 200 k-points): 53 s to 2.0 min each on 16 vCPUs (AMD EPYC), summing to 4.7 min.", "r²SCAN relaxation in a fixed cell, 10 runs (48 atoms, 3×3×3 k-mesh): from 22 s (4 steps) to 63 s (5 steps) on 16 vCPUs (AMD EPYC), summing to 6.0 min.", "Together these used 2.9 vCPU-hours.", "Its runs, timed or not, include those on the perfect crystal, but not any shared ones behind its elements' energies and its competing phases."]}}